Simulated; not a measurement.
{"material": "rutile TiO₂ with 2 Al for Ti and 1 O vacancy in 16 formula units, in the lowest arrangement found, as a (101) film at +2% biaxial strain", "wanted": "its permittivity, soft modes and gap, as a capacitor's dielectric", "series": ["rutile TiO₂ with 2 Al for Ti and 1 O vacancy in 16 formula units, in the lowest arrangement found, as a (hkl) film at +2% biaxial strain: the film's plane changes", "rutile TiO₂ with 2 Al for Ti and 1 O vacancy in 16 formula units, in the lowest arrangement found, as a (101) film under biaxial strain: the strain changes", "rutile TiO₂ with n times 2 Al for Ti and 1 O vacancy, in the lowest arrangement found, as a (101) film at +2% biaxial strain: the share changes"], "method": "Plane-wave PAW DFT in VASP 6.6.1 (a patched build, r10), at 0 K and without spin, in a neutral periodic cell, Ti₁₄Al₂O₃₁. It has a cutoff of 600 eV, mostly the GW potentials, a correction for Pulay stress, and 8 k-points, moved a quarter of a step off Γ. The learned potential PET-MAD relaxed all 44 distinct arrangements of the added and missing atoms, and the film keeps the stress-free cell's. It then searched for distortions from 33 shaken starts, and PBEsol relaxed its lowest 2 minima and went on from the lowest. The arrangements had two searches, of which the second and longer favoured symmetric ones, and replaced the first only if PBEsol put it 3 meV per formula unit lower. Each functional relaxed the atoms and the lattice itself, and went on downhill wherever a vibration at Γ was unstable, alone or with a strain, whose stiffness was taken from the learned potential. So only distortions with this cell's period were tried. The film is a bulk cell with no surfaces, which can stretch and shear out of its plane. Its strain is counted from the stress-free cell's lattice in the same functional, with the shear that its dopants' order gives it, and is positive in tension. Force constants are by central differences: along all 138 directions in PBEsol, and along the soft and polar ones (16 in r²SCAN+rVV10 and 18 in the LDA) in the others, with PBEsol's between the rest. Optical permittivities and Born charges are by perturbation theory, which VASP doesn't have for meta-GGAs. So each permittivity that is labelled r²SCAN+rVV10 has that functional's structure and forces, but PBEsol's optical part and Born charges on that structure. For fields of 1 MV/cm, the atoms are relaxed at fixed strain under the field's forces on their zero-field Born charges, with the symmetry that the field leaves. Gaps are on a finer mesh through Γ. A hybrid's is for the r²SCAN+rVV10 structure, as PBEsol's gap there plus the hybrid's change from it on a coarse mesh. The dielectric-dependent hybrid is PBE0 with its share of exact exchange set to 1 over PBEsol's mean optical permittivity there.", "definitions": "Permittivities are relative and at fixed strain, for one domain with classical ions at 0 K, and have no part from moving walls, hopping defects or carriers. a, b and c are the conventional axes of the ideal rutile structure, as this cell deforms them. Where it shears them, values along a, b and c are along the three perpendicular directions that lie nearest to them. A mean is a third of the trace. A numerical range is for every force constant being 0.1 eV/Å² stiffer or softer, and a permittivity is given as over a value where a direction that carries a dipole is too flat to resolve. The permittivity between two fields is the change in electric displacement over the change in field, each applied to the relaxed cell. An axis's soft mode is the lowest transverse vibration that gives at least a tenth of the ions' permittivity along it, or else the one that gives most. Where several give about a tenth, a slight change in the forces can change which that is. Even with no strain, a film's plane can split equal vibrations, and so their share. A negative frequency is an imaginary one. A polar distortion is one that allows a polarisation which the ions on their ideal sites wouldn't, and may be only a dopant's off-centring. Shifts are from the nearest ideal sites, less the anions' mean shift. Their polarisation has no part from the electrons, and includes that of the atoms that move around a dopant or vacancy, which isn't ferroelectricity. Space groups hold within 0.012 Å, and coordinations are Hoppe's effective ones. A cell's framework is the bonds of the cations on Ti's sites, up to 1.3 times each one's mean length. The cell counts as its phase while it keeps most of the ideal framework's bonds, gains few others, and keeps roughly its shape, so it may be tilted, distorted, or rebuilt around a dopant.", "known_errors": ["Against measurements, where the first method is judged by marks that were set beforehand. In these checks alone, a cell with any polar distortion counts as having a 1/ε of 0, since none of the measured crystals is ferroelectric.", "1/ε of rutile, anatase, SnO₂ and GeO₂ at room temperature, in r²SCAN+rVV10, PBEsol and the LDA: 7 values are off by a mean 27%, 31% and 21%, or with signs −23%, −31% and −19% (mark 20%). That misses.", "1/ε of rutile, titanates and BaZrO₃ under 50 K, in r²SCAN+rVV10, PBEsol and the LDA: 6 values are off by a mean 32%, 49% and 31%, or with signs −27%, −49% and −2.7% (mark 20%). That misses.", "1/ε between undoped oxides or their axes, in r²SCAN+rVV10, PBEsol and the LDA: 20 changes are off by 23%, 24% and 26% of their mean size (mark 50%); the sign is right in 20, 20 and 20 of 20 (mark 80%). That passes. Scored again afterwards, with each polar cell's own permittivity: 20 changes are off by 24%, 26% and 26% of their mean size; the sign is right in 20, 19 and 20 of 20.", "1/ε with doping or alloying, in rutile, perovskites and MgO, where Al in rutile has only a sign, in r²SCAN+rVV10, PBEsol and the LDA: 7 changes are off by 132%, 122% and 136% of their mean size (mark 50%); the sign is right in 8, 5 and 7 of 10 (mark 80%). That misses. Scored again afterwards, with each polar cell's own permittivity: 7 changes are off by 62%, 72% and 63% of their mean size; the sign is right in 8, 6 and 7 of 10.", "Anatase's soft mode under strain, with no measurement on strained rutile, in r²SCAN+rVV10, PBEsol and the LDA: 3 changes are off by 113%, 121% and 62% of their mean size (mark 50%); the sign is right in 3, 3 and 3 of 3 (mark 100%). That misses.", "SrTiO₃'s permittivity between ±1 MV/cm at room temperature, from a fit that is probably extrapolated, and which of two directions in rutile a field lowers more, in r²SCAN+rVV10, PBEsol and the LDA: 1 value is off by 39%, 54% and 17%, or with signs 39%, 54% and 17% (mark 30%); the sign is right in 1, 1 and 1 of 1 (mark 100%). That misses.", "Undoped oxides' soft modes at room temperature, in r²SCAN+rVV10, PBEsol and the LDA: 11 values are off by a mean 17%, 27% and 15%, or with signs −14%, −27% and −9% (mark 15%). That misses.", "Lattice constants from rutile to RuO₂, IrO₂ and SnO₂, in r²SCAN+rVV10, PBEsol and the LDA: 6 changes are off by 10%, 17% and 16% of their mean size (mark 20%); the sign is right in 6, 6 and 6 of 6 (mark 100%). That passes.", "Undoped oxides' lattice constants at room temperature, in r²SCAN+rVV10, PBEsol and the LDA: 12 values are off by a mean 0.2%, 0.3% and 1.2%, or with signs −0.2%, −0.3% and −1.2% (mark 0.5%). That passes.", "Undoped oxides' optical permittivity, which for the first method is PBEsol's on its structure, in r²SCAN+rVV10, PBEsol and the LDA: 7 values are off by a mean 15%, 16% and 15%, or with signs 15%, 16% and 15% (mark 10%). That misses.", "Undoped oxides' gaps, mostly optical ones, in HSE06, the dielectric-dependent hybrid, r²SCAN+rVV10, PBEsol and the LDA: 18 values are off by a mean 8%, 6%, 29%, 42% and 40%, or with signs −2.6%, 3.0%, −29%, −42% and −40% (mark 10%); 11 changes are off by 38%, 20%, 38%, 48% and 43% of their mean size (mark 50%); the sign is right in 10, 11, 10, 9 and 10 of 11 (mark 80%). That passes.", "Undoped rutile TiO₂ is much too soft here. Its permittivity in r²SCAN+rVV10 is about 270 along a and 440 along c, against a measured 90 and 167 at room temperature, and 115 and 251 at 4 K (Samara and Peercy). So it probably turns polar too readily with strain or dopants. In PBEsol even the stress-free crystal distorts, by its vibration at (½, ½, ¼), which the real one doesn't.", "A ferroelectric cell's permittivity is that of one frozen domain. So a dopant or strain that makes it more polar can lower it here, and yet raise it at room temperature, by bringing the Curie point nearer. No such permittivity has a check against measurements.", "A finer k-mesh moved a soft mode's force constant by up to 0.1 eV/Å² in rutile, anatase and SrTiO₃, which is about 3% of a permittivity of 100, and 30% of one of 1,000. Equivalent axes can differ by as much. Four cases were repeated whole on finer meshes, which moved their gaps by under 1%.", "In the first 63 repeats in Quantum ESPRESSO, with other potentials, PBEsol's 1/ε differed by a median 3%. Soft crystals differed more: KTaO₃'s permittivity was about 330 here and 2,500 there, and BaO's 109 and 75.", "A doped cell is one arrangement, and not an average over them. So the arrangement, and the cell's shape, can decide the sign of a change, and of a trend with the share.", "The learned potential slightly favours polar forms."], "doubts": ["Some of these results are doubtful; see the notes after them."], "static_permittivity_along_a_b_c": {"r²SCAN+rVV10": [84.5, 92.8, 177], "PBEsol": [91.3, 99.8, 131], "LDA": [92.2, 99.3, 213]}, "principal_static_permittivities": {"r²SCAN+rVV10": [78.4, 81.9, 194], "PBEsol": [65.1, 93.4], "LDA": [73.3, 115, 217]}, "optical_permittivity_along_a_b_c": {"PBEsol on the r²SCAN+rVV10 structure": [6.01, 6.05, 7.52], "PBEsol": [5.93, 5.97, 7.36], "LDA": [6.09, 6.14, 7.61]}, "normal to the film": {"static_permittivity's_numerical_range": {"r²SCAN+rVV10": [153, 178], "PBEsol": [130, 148], "LDA": [191]}, "permittivity_between_fields_of_±1_MV_per_cm": {"r²SCAN+rVV10": 212, "PBEsol": 244, "LDA": 205}, "polarisation_gained_in_each_field_uC_per_cm2": {"r²SCAN+rVV10": [10.24, 27.1], "PBEsol": [9.2, 33.86], "LDA": [10.09, 26.11]}, "energy_stored_in_each_field_J_per_cm3": {"r²SCAN+rVV10": [4.6, 5.89], "PBEsol": [4.18, 4.77], "LDA": [4.44, 4.82]}}, "soft_mode_along_a_b_c_per_cm": {"r²SCAN+rVV10": [80, 80, 80], "PBEsol": [80, 80, 80], "LDA": [81, 81, 81]}, "its_share_of_the_ions'_permittivity": {"r²SCAN+rVV10": [0.21, 0.27, 0.47], "PBEsol": [0.23, 0.35, 0.32], "LDA": [0.28, 0.34, 0.25]}, "the_cell's_lowest_and_highest_optical_vibration_per_cm": {"PBEsol": [80, 865]}, "gap_eV": {"r²SCAN+rVV10": 2.4, "PBEsol": 2.09, "LDA": 1.99, "HSE06": 3.6, "dielectric-dependent hybrid": 3.44}, "dielectric-dependent_hybrid's_share_of_exact_exchange": 0.153, "space_group": {"r²SCAN+rVV10": "P1, whose arrangement is itself polar", "PBEsol": "P1, whose arrangement is itself polar", "LDA": "P1, whose arrangement is itself polar"}, "a_b_c_A": {"r²SCAN+rVV10": [4.619, 4.66, 2.929], "PBEsol": [4.631, 4.672, 2.921], "LDA": [4.585, 4.627, 2.899]}, "angles_deg": {"r²SCAN+rVV10": [89.9, 91.7, 88.9], "PBEsol": [89.9, 91.7, 88.8], "LDA": [90.0, 91.7, 88.9]}, "volume_per_formula_unit_A3": {"r²SCAN+rVV10": 31.5, "PBEsol": 31.58, "LDA": 30.73}, "mean_polar_shift_of_Ti_along_a_b_c_A": {"r²SCAN+rVV10": [0.019, 0.024, 0.039], "PBEsol": [0.017, 0.025, 0.057], "LDA": [0.024, 0.028, 0.033]}, "as_a_film": {"normal_along_a_b_c": [0.54, -0.01, 0.84], "mean_stress_in_the_plane_GPa": {"r²SCAN+rVV10": 6.2, "PBEsol": 5.6, "LDA": 6.3}, "energy_over_the_stress-free_cell_meV_per_formula_unit": {"r²SCAN+rVV10": 25.3, "PBEsol": 22.5, "LDA": 25.2}}, "what_explains_them_in_r²SCAN+rVV10": {"by_element": {"Al": {"mean_bond_A": 1.914, "shortest_bond_A": 1.857, "coordination": 5.9, "largest_shift_A": 0.08, "mean_PBEsol_born_charge_along_a_b_c_e": [3.89, 3.92, 3.5]}, "Ti": {"mean_bond_A": 1.941, "shortest_bond_A": 1.74, "coordination": 5.4, "largest_shift_A": 0.39, "mean_PBEsol_born_charge_along_a_b_c_e": [5.26, 5.32, 6.98]}, "O": {"largest_shift_A": 0.16, "mean_PBEsol_born_charge_along_a_b_c_e": [-2.63, -2.66, -3.38]}}, "framework's_bonds": {"ideal": 93, "lost": 0, "new": 0}, "cations_on_the_sites_beside_each_anion_vacancy": ["Ti Ti Ti"], "valence_edge": {"over_the_mean_potential_at_the_oxygen_cores_eV": 122.69, "elements'_shares": {"O": 0.97}}, "conduction_edge": {"over_the_mean_potential_at_the_oxygen_cores_eV": 125.09, "elements'_shares": {"Ti": 0.94, "O": 0.06}}}, "changes": {"from": "rutile TiO₂ with 2 Al for Ti and 1 O vacancy in 16 formula units, in the lowest arrangement found, as a (101) film at 0% biaxial strain", "1000 over the static permittivity normal to the film": {"r²SCAN+rVV10": 4.6, "PBEsol": 3.2, "LDA": 2.7, "methods_agree_on_the_sign": "yes"}, "1000 over the mean static permittivity": {"r²SCAN+rVV10": 5.8, "PBEsol": 3.5, "LDA": 2.3, "methods_agree_on_the_sign": "yes"}, "the permittivity between fields of ±1 MV/cm normal to the film": {"r²SCAN+rVV10": 25.0, "PBEsol": 9.0, "LDA": 30.0, "methods_agree_on_the_sign": "yes"}, "the gap, in eV": {"r²SCAN+rVV10": 0.09, "PBEsol": 0.08, "LDA": 0.06, "HSE06": 0.09, "dielectric-dependent hybrid": 0.14, "methods_agree_on_the_sign": "yes"}}, "second_code": {"method": "PBEsol in Quantum ESPRESSO 7.5, with PseudoDojo's norm-conserving potentials at 100 Ry, on VASP's PBEsol structure and k-points. It has its own optical permittivity, Born charges and forces, with the ions free only along VASP's responses to fields. A negative inverse means that this structure is unstable there.", "1000_over_each_principal_static_permittivity": {"VASP": [6.1, 10.7, 15.4], "Quantum ESPRESSO": [6.4, 11.1, 15.6]}, "mean_optical_permittivity": {"VASP": 6.42, "Quantum ESPRESSO": 6.34}, "its_pressure_less_VASP's_GPa": -0.5}, "r²SCAN+rVV10_structure": {"cell_A": [[4.581, 4.714, 5.787], [4.745, 4.701, -5.928], [-4.492, 4.606, -5.787]], "fractional_positions": {"Al": "0.1222 0.3663 0.0007; 0.3660 0.1249 0.0002", "Ti": "0.0117 0.0127 0.0001; 0.1232 0.8687 0.4957; 0.0044 0.4838 0.5107; 0.3728 0.6196 0.4947; 0.2488 0.2393 0.4990; 0.6285 0.3647 0.5046; 0.4948 0.9925 0.4924; 0.8778 0.1141 0.5057; 0.2739 0.7635 0.0004; 0.6306 0.9185 0.9994; 0.4688 0.4711 0.9995; 0.9141 0.6312 0.0006; 0.7617 0.2726 0.0003; 0.7494 0.7387 0.5010", "O": "0.0951 0.0973 0.4980; 0.2188 0.2758 0.6983; 0.4698 0.0257 0.7001; 0.0221 0.4750 0.2992; 0.1124 0.5899 0.9986; 0.2744 0.2222 0.3018; 0.1502 0.1515 0.0016; 0.3344 0.3377 0.9978; 0.5871 0.1160 0.9975; 0.0309 0.9693 0.8070; 0.2892 0.7210 0.8076; 0.1514 0.6519 0.5027; 0.3421 0.8499 0.4929; 0.5295 0.4810 0.8077; 0.2206 0.7767 0.1932; 0.4007 0.4035 0.5000; 0.5956 0.5969 0.4989; 0.7768 0.2226 0.8070; 0.4808 0.5312 0.1915; 0.6506 0.1531 0.5010; 0.8486 0.3439 0.5039; 0.7169 0.2871 0.1926; 0.9658 0.0295 0.1934; 0.7176 0.7732 0.7016; 0.9686 0.5249 0.6977; 0.5239 0.9738 0.3014; 0.4046 0.9114 0.0007; 0.7710 0.7253 0.2981; 0.8391 0.8411 0.9978; 0.9087 0.4054 0.0022; 0.9013 0.9016 0.5032"}}, "notes_on_the_results": {"doubts": ["The dopants have one of several orientations to the film, the same at every strain. In the stress-free cell, PBEsol's permittivity is 254 normal to this plane, and 218 to 254 over the planes that are equivalent without dopants or distortions.", "In r²SCAN+rVV10, PBEsol and the LDA a field of 1 MV/cm seems to switch the cell to another polarisation or form, which may even lie slightly lower, so the permittivity between the fields includes that jump, and may not be reversible.", "In r²SCAN+rVV10, PBEsol and the LDA the cell is polar, so its permittivity may be a frozen ferroelectric's, and far from that at room temperature."]}, "run_times": ["a search with the learned potential PET-MAD, 2 runs (47 atoms): 189 to 302 s each on 16 vCPUs (AMD EPYC).", "a search with the learned potential PET-MAD (47 atoms): 489 s on 32 vCPUs (AMD EPYC).", "PBEsol permittivity and Born charges by perturbation theory in Quantum ESPRESSO (47 atoms): 8,718 s on 32 vCPUs (Intel Xeon).", "PBEsol forces on displaced atoms in Quantum ESPRESSO, 3 runs (47 atoms): 1,283 to 2,058 s each on 32 vCPUs (AMD EPYC, Intel Xeon)."]}